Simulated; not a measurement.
{"material": "amorphous SiO₂/largely crystalline HfO₂ with an oxide layer of 75% V and 25% Mg", "family": "dipole layers between amorphous silica and largely crystalline hafnia", "design": {"dopant": "Mg", "codopant": "V", "share": 75}, "added_cations_1e14_per_cm2": {"Mg": 1.81, "V": 5.44}, "method": "Learned potentials made this structure. NEP89 quenched the two films, and PET-MAD relaxed them, and then, with every mass set to 25 u, melted the middle of the stack at 5000 K, held it at 3200 K for 4.5 ps, cooled it to 1400 K in 9 ps and then to 100 K, and relaxed it. r²SCAN at 500 eV (PAW, Γ point, dipole correction) then relaxed it for up to 12 steps, towards 0.12 eV/Å. Atoms tagged 0 stayed where the potentials put them, and those tagged 2 moved as one body. The undoped stacks' and crystalline oxides' values were calculated beforehand in the DFT code, with the same PAW files. A threshold shift is the vacuum step of a blank, which is the same stack with a layer of HfO₂, less this stack's.", "check_against_measurements": "This method missed its check: for six elements, differences between mean shifts were 0.32 V off, where 0.25 was allowed and predicting no change gives 0.44. That supports a large change's direction, and not its size. The other quantities are unchecked. No measured shift was compared for V.", "limits": "There is no silicon channel, gate metal or fixed charge, and the layer was put at the interface by hand. The potentials have no explicit long-range electrostatics. PET-MAD's energies favour large dipoles more than r²SCAN's do, so it probably exaggerates differences between layers. The slab's free faces can set its gap. The melt's height is fixed by an assumed volume for each oxide, which the added thickness mostly repeats.", "note": "This is one small glass. Its step scatters from glass to glass by 0.6 to 1.2 V, depending on the layer, so only the mean of many is a prediction. A state's shares are as the DFT code divides it among the atoms, and another division would give other shares.", "zero_of_the_shifts": "The blank only adds HfO₂ to HfO₂, which should shift nothing, yet its vacuum step lies 0.26 ± 0.05 V from that of the stack with no layer, for an unknown cause. So the zero of these shifts is unsure by about that much, and those from the blank were mostly more negative than the measured ones. This layer's mean shift is negative from the blank and positive from the stack with no layer, so the calculation doesn't show which way it moves a threshold.", "threshold_shift_of_all_cells_V": {"mean": -0.154, "standard_error": 0.07, "cells": 122, "mean_from_the_stack_with_no_layer": 0.121}, "r2SCAN": {"vacuum_step_hafnia_less_silica_eV": -0.466, "slab_gap_eV": 1.712, "highest_filled_state_shares": {"O": 0.95, "Si": 0.0, "Hf": 0.05, "V": 0.0, "Mg": 0.0}, "lowest_empty_state_shares": {"O": 0.26, "Si": 0.0, "Hf": 0.01, "V": 0.73, "Mg": 0.01}, "threshold_shift_V": -0.916, "largest_force_left_eV_per_angstrom": 0.075, "dopants": {"Mg": {"effective_coordination_number": 5.15, "oxygen_bond_angstrom": 2.075, "share_of_its_oxygens_on_Si": 0.0, "share_of_its_oxygens_on_Hf": 0.6}, "V": {"effective_coordination_number": 3.8, "oxygen_bond_angstrom": 1.703, "share_of_its_oxygens_on_Si": 0.29, "share_of_its_oxygens_on_Hf": 0.33}}, "Si_O_Si_bridges": 45, "oxygens_on_one_Si": 6, "O_O_bonds": 0}, "structure_from_the_learned_potentials": {"cell_angstrom": [10.5, 10.5, 30.0], "elements": "O O O O O O O O Si O Si O O O Si O Si O O Si O Si O O Si Si Si O O O Si O O O Si O Si O O O Si O O O O O O O O Si Si Si Si O Si O O O O Si O O Si O Si O Si O O O Si Si Hf O O Hf Hf O O O O Hf O O O O O Hf O Hf O O O O Hf O O Hf O Hf O Hf O O O O O O Hf O O O O Hf Hf Hf O Hf O O Hf O O O Hf O Hf O O O Hf Hf O O Hf O Hf O O O Hf O Hf O V O O V Mg O O O O V O V V O O O O O O O O Mg O V O", "tags": "0010101011011011001010000001111001010101011010001010001011110011101010112121222212122121111211212112121222112222121121221121221221221121111212111111111111111111111111111", "positions_angstrom": [[5.346, 7.885, 5.768], [6.791, 5.822, 6.169], [6.38, 1.064, 10.583], [0.037, 2.566, 6.984], [6.092, 8.177, 14.182], [3.437, 4.273, 8.403], [8.531, 4.685, 12.357], [1.665, 0.792, 6.016], [3.641, 7.89, 11.818], [6.107, 3.635, 11.64], [1.586, 2.216, 6.778], [7.271, 5.219, 10.091], [10.135, 8.422, 11.298], [2.336, 8.826, 7.514], [7.182, 10.423, 9.698], [2.225, 3.064, 10.672], [7.77, 0.373, 6.617], [4.191, 5.452, 6.144], [1.787, 1.505, 12.816], [1.474, 7.513, 7.991], [4.256, 1.889, 12.06], [8.383, 5.905, 6.438], [7.542, 0.557, 8.212], [5.347, 9.317, 7.964], [9.937, 8.491, 6.228], [5.214, 8.133, 9.079], [2.143, 9.734, 6.153], [10.476, 3.138, 12.206], [6.736, 6.429, 12.357], [4.141, 7.862, 10.261], [9.188, 9.664, 11.735], [5.153, 6.782, 8.164], [8.458, 3.424, 8.303], [3.894, 2.132, 15.338], [2.932, 2.97, 9.218], [4.309, 9.156, 12.553], [5.375, 6.476, 6.567], [7.928, 8.975, 12.505], [8.534, 5.994, 8.063], [2.051, 8.067, 11.881], [9.028, 3.075, 6.805], [2.969, 5.566, 15.449], [9.844, 4.605, 10.064], [8.937, 9.77, 6.318], [0.448, 5.928, 11.862], [9.098, 7.178, 5.691], [3.725, 9.862, 5.712], [1.899, 6.135, 7.211], [8.646, 10.333, 10.384], [8.52, 4.809, 9.174], [7.327, 7.673, 13.267], [2.922, 4.879, 6.972], [5.168, 9.394, 6.336], [10.449, 7.977, 7.682], [5.379, 2.289, 10.942], [0.84, 8.941, 5.449], [6.518, 8.889, 9.874], [9.902, 0.392, 12.585], [8.552, 7.275, 14.264], [0.196, 1.749, 13.036], [6.382, 10.398, 5.903], [2.355, 1.893, 8.164], [0.829, 7.354, 11.117], [4.485, 2.502, 9.615], [2.803, 2.586, 12.168], [8.192, 1.866, 6.109], [4.988, 9.349, 14.002], [2.261, 3.598, 6.18], [1.373, 7.166, 9.584], [8.988, 4.465, 5.954], [10.011, 4.592, 11.679], [7.078, 4.966, 11.681], [3.899, 2.357, 24.126], [1.458, 7.533, 20.787], [2.61, 4.11, 24.496], [5.593, 7.495, 19.149], [1.234, 4.108, 23.026], [0.111, 9.359, 22.729], [7.891, 5.852, 22.535], [7.886, 9.354, 22.535], [4.022, 9.472, 18.346], [3.896, 9.357, 24.126], [6.752, 4.104, 20.898], [5.364, 5.858, 22.728], [5.05, 7.607, 24.547], [9.277, 4.067, 20.743], [2.637, 9.357, 22.543], [5.509, 4.045, 19.275], [1.546, 5.773, 18.706], [0.223, 4.051, 19.255], [6.785, 5.86, 18.979], [7.855, 7.606, 24.487], [6.73, 0.6, 20.832], [4.312, 2.401, 18.883], [1.233, 7.61, 23.028], [1.409, 9.36, 18.953], [2.605, 0.607, 24.498], [2.791, 9.344, 20.377], [9.242, 7.632, 20.636], [3.901, 5.857, 24.124], [9.27, 0.571, 20.686], [6.485, 4.108, 23.021], [4.028, 0.478, 20.452], [10.296, 7.61, 24.551], [5.052, 4.107, 24.548], [2.607, 7.61, 24.499], [0.28, 0.988, 17.04], [1.493, 4.195, 20.862], [9.144, 9.357, 24.119], [2.641, 5.861, 22.542], [0.114, 2.359, 22.73], [5.36, 9.359, 22.731], [6.801, 2.352, 18.984], [9.146, 2.358, 24.119], [5.534, 0.703, 19.031], [0.21, 0.595, 19.223], [5.047, 0.608, 24.55], [2.941, 2.316, 20.417], [7.854, 0.61, 24.484], [10.294, 0.608, 24.548], [0.089, 7.646, 19.124], [5.691, 0.87, 16.889], [7.857, 4.11, 24.496], [6.734, 7.594, 20.881], [6.477, 0.609, 23.018], [7.888, 2.366, 22.536], [8.07, 9.371, 20.388], [0.117, 5.86, 22.735], [10.299, 4.106, 24.55], [1.506, 0.555, 20.9], [1.231, 0.608, 23.026], [9.146, 5.856, 24.122], [1.525, 2.326, 19.068], [2.43, 7.708, 16.935], [6.48, 7.609, 23.018], [3.995, 7.631, 20.375], [2.846, 5.825, 20.292], [6.569, 9.311, 18.949], [5.12, 7.482, 16.979], [2.639, 2.355, 22.544], [8.184, 5.826, 20.453], [5.362, 2.359, 22.73], [8.168, 2.326, 20.452], [9.58, 5.788, 18.966], [3.718, 5.267, 13.924], [5.652, 0.306, 14.095], [5.925, 4.091, 17.096], [10.221, 2.365, 16.344], [4.631, 5.565, 16.621], [9.553, 2.36, 18.927], [2.938, 3.926, 13.084], [10.386, 2.116, 14.603], [0.192, 5.619, 14.833], [5.36, 1.515, 15.36], [9.441, 9.364, 18.827], [9.415, 6.357, 15.485], [3.797, 8.586, 16.853], [3.894, 6.534, 12.69], [8.449, 2.546, 16.618], [6.571, 2.81, 14.818], [5.219, 5.039, 14.489], [4.004, 4.135, 20.684], [10.129, 7.122, 16.827], [8.14, 5.116, 15.821], [4.274, 5.673, 18.667], [1.401, 5.854, 16.656], [0.428, 3.8, 16.965], [7.258, 3.674, 16.113], [3.908, 9.276, 15.224]]}, "structure_after_r2SCAN": {"cell_angstrom": [10.5, 10.5, 30.0], "elements": "O O O O O O O O Si O Si O O O Si O Si O O Si O Si O O Si Si Si O O O Si O O O Si O Si O O O Si O O O O O O O O Si Si Si Si O Si O O O O Si O O Si O Si O Si O O O Si Si Hf O O Hf Hf O O O O Hf O O O O O Hf O Hf O O O O Hf O O Hf O Hf O Hf O O O O O O Hf O O O O Hf Hf Hf O Hf O O Hf O O O Hf O Hf O O O Hf Hf O O Hf O Hf O O O Hf O Hf O V O O V Mg O O O O V O V V O O O O O O O O Mg O V O", "tags": "0010101011011011001010000001111001010101011010001010001011110011101010112121222212122121111211212112121222112222121121221121221221221121111212111111111111111111111111111", "positions_angstrom": [[5.346, 7.885, 5.768], [6.791, 5.822, 6.169], [6.401, 1.026, 10.554], [0.037, 2.566, 6.984], [6.225, 8.031, 14.217], [3.437, 4.273, 8.403], [8.535, 4.571, 12.329], [1.665, 0.792, 6.016], [3.668, 7.735, 11.777], [6.089, 3.567, 11.63], [1.586, 2.216, 6.778], [7.26, 5.163, 10.087], [10.17, 8.352, 11.277], [2.336, 8.826, 7.514], [7.19, 10.385, 9.68], [2.215, 2.995, 10.66], [7.77, 0.373, 6.617], [4.191, 5.452, 6.144], [1.771, 1.359, 12.751], [1.474, 7.513, 7.991], [4.251, 1.753, 11.995], [8.383, 5.905, 6.438], [7.542, 0.557, 8.212], [5.347, 9.317, 7.964], [9.937, 8.491, 6.228], [5.214, 8.133, 9.079], [2.143, 9.734, 6.153], [10.49, 3.051, 12.19], [6.766, 6.34, 12.342], [4.114, 7.808, 10.211], [9.194, 9.574, 11.689], [5.153, 6.782, 8.164], [8.458, 3.424, 8.303], [3.967, 1.934, 15.291], [2.932, 2.97, 9.218], [4.432, 8.927, 12.511], [5.375, 6.476, 6.567], [7.946, 8.874, 12.457], [8.534, 5.994, 8.063], [2.086, 7.948, 11.903], [9.028, 3.075, 6.805], [3.027, 5.316, 15.328], [9.844, 4.578, 10.056], [8.937, 9.77, 6.318], [0.463, 5.849, 11.851], [9.098, 7.178, 5.691], [3.725, 9.862, 5.712], [1.899, 6.135, 7.211], [8.66, 10.242, 10.334], [8.52, 4.809, 9.174], [7.42, 7.554, 13.239], [2.922, 4.879, 6.972], [5.168, 9.394, 6.336], [10.449, 7.977, 7.682], [5.38, 2.229, 10.915], [0.84, 8.941, 5.449], [6.511, 8.86, 9.87], [9.877, 0.308, 12.528], [8.71, 7.105, 14.118], [0.188, 1.639, 12.994], [6.382, 10.398, 5.903], [2.355, 1.893, 8.164], [0.853, 7.277, 11.116], [4.488, 2.496, 9.598], [2.796, 2.431, 12.118], [8.192, 1.866, 6.109], [5.071, 9.138, 13.97], [2.261, 3.598, 6.18], [1.381, 7.132, 9.574], [8.988, 4.465, 5.954], [10.024, 4.512, 11.67], [7.08, 4.877, 11.671], [3.981, 1.882, 23.933], [1.544, 7.071, 20.608], [2.692, 3.635, 24.303], [5.68, 7.02, 18.969], [1.316, 3.634, 22.834], [0.194, 8.884, 22.537], [7.973, 5.377, 22.343], [7.968, 8.879, 22.342], [4.047, 9.129, 18.17], [3.978, 8.882, 23.934], [6.843, 3.642, 20.701], [5.447, 5.383, 22.536], [5.132, 7.132, 24.355], [9.369, 3.589, 20.546], [2.72, 8.882, 22.351], [5.578, 3.577, 19.096], [1.627, 5.338, 18.533], [0.313, 3.604, 19.082], [6.867, 5.389, 18.775], [7.938, 7.13, 24.295], [6.817, 0.137, 20.634], [4.374, 1.941, 18.709], [1.315, 7.135, 22.835], [1.473, 8.906, 18.779], [2.687, 0.132, 24.305], [2.863, 8.902, 20.207], [9.316, 7.173, 20.464], [3.984, 5.382, 23.931], [9.352, 0.134, 20.467], [6.567, 3.633, 22.828], [4.111, 0.028, 20.307], [10.378, 7.134, 24.359], [5.134, 3.632, 24.356], [2.69, 7.135, 24.307], [0.328, 0.556, 16.84], [1.59, 3.734, 20.67], [9.226, 8.882, 23.926], [2.723, 5.386, 22.35], [0.196, 1.884, 22.537], [5.442, 8.884, 22.538], [6.865, 1.899, 18.799], [9.228, 1.883, 23.927], [5.594, 0.248, 18.869], [0.29, 0.132, 19.022], [5.13, 0.133, 24.358], [3.014, 1.862, 20.239], [7.936, 0.135, 24.291], [10.376, 0.133, 24.355], [0.163, 7.196, 18.969], [5.765, 0.522, 16.727], [7.939, 3.635, 24.304], [6.818, 7.119, 20.681], [6.559, 0.134, 22.826], [7.97, 1.891, 22.343], [8.138, 8.913, 20.193], [0.199, 5.385, 22.542], [10.381, 3.631, 24.357], [1.58, 0.094, 20.704], [1.313, 0.134, 22.833], [9.228, 5.381, 23.929], [1.592, 1.861, 18.891], [2.455, 7.354, 16.795], [6.562, 7.134, 22.825], [4.072, 7.191, 20.165], [2.931, 5.375, 20.123], [6.622, 8.848, 18.76], [5.153, 7.098, 16.83], [2.722, 1.88, 22.352], [8.259, 5.357, 20.263], [5.444, 1.884, 22.538], [8.245, 1.872, 20.247], [9.655, 5.332, 18.784], [3.778, 5.072, 13.814], [5.663, 0.124, 13.988], [5.954, 3.663, 16.891], [10.226, 1.999, 16.324], [4.688, 5.183, 16.489], [9.623, 1.921, 18.647], [2.936, 3.749, 13.053], [10.358, 1.934, 14.563], [0.221, 5.253, 14.69], [5.43, 1.306, 15.273], [9.498, 8.902, 18.644], [9.48, 6.078, 15.321], [3.831, 8.217, 16.715], [3.932, 6.326, 12.558], [8.434, 2.298, 16.475], [6.67, 2.556, 14.583], [5.282, 4.801, 14.364], [4.097, 3.683, 20.505], [10.204, 6.752, 16.696], [8.148, 4.92, 15.646], [4.348, 5.221, 18.492], [1.435, 5.472, 16.516], [0.533, 3.41, 16.846], [7.312, 3.421, 15.884], [3.943, 8.996, 15.13]]}, "run_times": ["melt and quench of 2 cells with the learned potential PET-MAD, 64 runs (169 atoms): 4,422 to 5,879 s each on 4 vCPUs (AMD EPYC).", "r²SCAN relaxation, 128 runs (169 atoms): 109 to 1,428 s each on 16 vCPUs (AMD EPYC, Intel Xeon).", "HSE06 single point, 4 runs (169 atoms): 686 to 1,022 s each on 16 vCPUs (AMD EPYC)."]}